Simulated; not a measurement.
{"material": "amorphous SiO₂/largely crystalline HfO₂ with an oxide layer of 50% Ce and 50% Ge", "family": "dipole layers between amorphous silica and largely crystalline hafnia", "design": {"dopant": "Ge", "codopant": "Ce", "share": 50}, "added_cations_1e14_per_cm2": {"Ce": 3.63, "Ge": 3.63}, "method": "Learned potentials made this structure. NEP89 quenched the two films, and PET-MAD relaxed them, and then, with every mass set to 25 u, melted the middle of the stack at 5000 K, held it at 3200 K for 4.5 ps, cooled it to 1400 K in 9 ps and then to 100 K, and relaxed it. r²SCAN at 500 eV (PAW, Γ point, dipole correction) then relaxed it for up to 12 steps, towards 0.12 eV/Å. Atoms tagged 0 stayed where the potentials put them, and those tagged 2 moved as one body. The undoped stacks' and crystalline oxides' values were calculated beforehand in the DFT code, with the same PAW files. A threshold shift is the vacuum step of a blank, which is the same stack with a layer of HfO₂, less this stack's.", "check_against_measurements": "This method missed its check: for six elements, differences between mean shifts were 0.32 V off, where 0.25 was allowed and predicting no change gives 0.44. That supports a large change's direction, and not its size. The other quantities are unchecked. No measured shift was compared for Ce. No measured shift was compared for Ge.", "limits": "There is no silicon channel, gate metal or fixed charge, and the layer was put at the interface by hand. The potentials have no explicit long-range electrostatics. PET-MAD's energies favour large dipoles more than r²SCAN's do, so it probably exaggerates differences between layers. The slab's free faces can set its gap. The melt's height is fixed by an assumed volume for each oxide, which the added thickness mostly repeats.", "note": "This is one small glass. Its step scatters from glass to glass by 0.6 to 1.2 V, depending on the layer, so only the mean of many is a prediction. A state's shares are as the DFT code divides it among the atoms, and another division would give other shares.", "zero_of_the_shifts": "The blank only adds HfO₂ to HfO₂, which should shift nothing, yet its vacuum step lies 0.26 ± 0.05 V from that of the stack with no layer, for an unknown cause. So the zero of these shifts is unsure by about that much, and those from the blank were mostly more negative than the measured ones.", "threshold_shift_of_all_cells_V": {"mean": -0.392, "standard_error": 0.061, "cells": 122, "mean_from_the_stack_with_no_layer": -0.126}, "r2SCAN": {"vacuum_step_hafnia_less_silica_eV": -1.175, "slab_gap_eV": 1.277, "highest_filled_state_shares": {"O": 0.9, "Si": 0.01, "Hf": 0.03, "Ce": 0.06, "Ge": 0.0}, "lowest_empty_state_shares": {"O": 0.04, "Si": 0.0, "Hf": 0.0, "Ce": 0.95, "Ge": 0.0}, "threshold_shift_V": -0.101, "largest_force_left_eV_per_angstrom": 0.23, "dopants": {"Ce": {"effective_coordination_number": 5.22, "oxygen_bond_angstrom": 2.244, "share_of_its_oxygens_on_Si": 0.33, "share_of_its_oxygens_on_Hf": 0.62}, "Ge": {"effective_coordination_number": 4.24, "oxygen_bond_angstrom": 1.795, "share_of_its_oxygens_on_Si": 0.31, "share_of_its_oxygens_on_Hf": 0.5}}, "Si_O_Si_bridges": 42, "oxygens_on_one_Si": 13, "O_O_bonds": 0}, "structure_from_the_learned_potentials": {"cell_angstrom": [10.5, 10.5, 29.0], "elements": "O O O O O O Si O Si Si Si O O O O O Si Si Si O O O O O O Si Si Si O O O Si O O O O Si O O O O Si O O O O Si Si O O Si Si O O Si O O O O O Si Si Si Si O O O Si O O O Si O O Hf O O Hf Hf Hf O O O Hf O O O O Hf O O O Hf O O Hf O O O O Hf O Hf O O Hf O O O O O O Hf Hf Hf O Hf Hf O O O Hf Hf O Hf O O O Hf O Hf O O O O O O O O Hf Hf O O Hf O O O O O Ce O O Ce Ge O Ge O O Ge O O O Ce O Ge O Ce O", "tags": "010001100100101110101101100111011110100001101111011100001100000110101010222211121121122122122121222111221222211122111111122211121211212121222211111111111111111111111111", "positions_angstrom": [[2.609, 7.785, 8.114], [5.803, 5.073, 12.022], [5.663, 5.964, 8.331], [4.306, 8.141, 6.166], [8.296, 1.01, 6.003], [8.591, 5.774, 11.778], [8.865, 4.272, 11.081], [8.242, 5.737, 7.326], [5.286, 4.387, 8.265], [2.057, 4.835, 11.698], [10.488, 8.053, 6.28], [6.395, 3.799, 7.256], [10.325, 7.601, 20.133], [2.153, 3.563, 5.546], [5.08, 3.785, 9.748], [1.53, 10.005, 8.72], [3.984, 7.039, 15.411], [8.825, 5.439, 5.84], [1.317, 8.393, 8.757], [3.838, 4.085, 7.603], [4.794, 0.957, 10.215], [4.353, 8.366, 11.351], [0.274, 1.742, 5.836], [7.486, 3.942, 10.314], [2.333, 2.662, 14.788], [6.728, 1.001, 6.333], [0.624, 3.317, 6.08], [5.049, 1.15, 11.845], [7.871, 7.026, 9.574], [0.038, 10.427, 10.752], [6.477, 1.127, 7.961], [5.724, 0.194, 9.111], [0.704, 4.749, 12.568], [6.563, 9.623, 10.061], [5.315, 5.908, 15.633], [6.797, 8.0, 7.35], [0.769, 3.629, 9.26], [1.538, 8.068, 5.762], [9.853, 0.628, 8.03], [2.889, 5.972, 6.091], [6.051, 10.086, 5.909], [3.208, 7.694, 12.345], [0.952, 2.043, 9.575], [4.785, 4.361, 5.186], [3.083, 3.808, 12.408], [1.917, 4.412, 10.101], [3.525, 2.855, 13.623], [0.425, 0.56, 9.275], [9.567, 6.902, 5.542], [9.917, 4.26, 9.876], [5.858, 9.004, 11.413], [8.258, 7.235, 11.131], [9.976, 4.324, 5.51], [4.895, 9.647, 8.231], [7.15, 6.618, 8.143], [6.222, 2.207, 5.349], [4.02, 7.419, 13.733], [1.12, 7.811, 10.223], [7.487, 4.775, 5.077], [0.604, 3.731, 7.634], [3.409, 4.463, 6.069], [5.507, 8.925, 6.912], [6.265, 3.812, 5.635], [6.05, 3.82, 11.039], [5.758, 10.288, 12.389], [0.049, 7.833, 7.932], [9.067, 3.211, 12.264], [2.859, 7.511, 6.531], [9.403, 8.22, 11.718], [9.984, 9.557, 5.931], [9.032, 1.408, 17.623], [9.77, 0.587, 6.424], [8.902, 3.628, 21.909], [1.909, 8.879, 21.916], [7.152, 10.293, 22.394], [3.652, 1.233, 23.923], [8.86, 4.437, 18.418], [1.975, 0.811, 19.501], [8.984, 2.588, 19.135], [5.404, 2.38, 23.497], [3.177, 10.329, 15.561], [1.73, 6.133, 18.598], [3.657, 8.924, 23.874], [6.542, 2.651, 15.098], [2.907, 5.698, 15.218], [1.905, 6.158, 22.106], [7.155, 6.484, 23.918], [0.2, 4.933, 20.333], [7.154, 5.043, 22.393], [1.904, 3.63, 21.912], [4.889, 3.413, 14.257], [5.407, 3.626, 21.91], [3.653, 10.292, 22.398], [9.795, 9.352, 17.777], [8.904, 8.877, 21.912], [5.372, 2.553, 18.539], [0.155, 6.484, 23.921], [5.402, 0.906, 22.109], [7.154, 1.234, 23.919], [0.017, 4.779, 15.628], [1.937, 4.062, 19.501], [6.703, 3.17, 16.983], [8.903, 2.381, 23.494], [3.655, 3.675, 23.868], [5.316, 4.619, 18.482], [1.906, 7.628, 23.498], [1.904, 0.907, 22.108], [0.153, 1.235, 23.921], [3.656, 6.482, 23.919], [5.327, 0.101, 18.132], [7.927, 6.886, 15.757], [1.929, 9.286, 18.739], [0.154, 10.294, 22.397], [3.654, 5.043, 22.392], [9.172, 9.204, 19.657], [8.537, 1.938, 14.988], [5.316, 9.255, 19.644], [9.086, 5.965, 19.756], [7.177, 5.613, 20.322], [0.101, 10.434, 20.273], [5.86, 7.535, 18.668], [5.405, 7.63, 23.494], [1.904, 2.38, 23.496], [0.153, 8.925, 23.872], [5.213, 6.081, 19.853], [3.666, 10.388, 20.32], [7.067, 2.285, 19.568], [8.904, 0.904, 22.106], [1.921, 7.702, 19.89], [5.402, 8.878, 21.91], [5.031, 10.182, 16.147], [7.243, 9.765, 20.163], [5.405, 6.155, 22.104], [4.366, 2.162, 16.727], [7.151, 8.926, 23.869], [6.115, 0.762, 14.981], [7.154, 3.677, 23.87], [8.507, 7.236, 18.273], [0.151, 3.676, 23.868], [0.154, 5.044, 22.394], [8.905, 7.63, 23.497], [8.905, 6.156, 22.107], [1.859, 1.15, 17.474], [1.487, 5.908, 16.518], [8.097, 9.546, 15.941], [2.741, 6.301, 11.711], [3.344, 2.451, 19.369], [5.114, 8.285, 15.741], [7.579, 4.449, 14.574], [7.005, 5.469, 17.092], [2.056, 3.921, 17.378], [6.902, 7.825, 11.923], [1.481, 9.515, 16.443], [9.018, 0.582, 16.042], [0.597, 2.436, 19.58], [0.501, 8.864, 11.448], [3.792, 1.432, 12.819], [6.031, 2.44, 11.906], [8.975, 8.087, 16.647], [3.888, 7.667, 20.156], [0.094, 0.255, 15.374], [1.856, 8.692, 12.583], [6.457, 6.05, 13.764], [0.127, 7.52, 16.178], [2.659, 2.452, 16.553], [3.507, 5.053, 20.343], [10.052, 3.607, 14.098], [2.807, 7.666, 16.463]]}, "structure_after_r2SCAN": {"cell_angstrom": [10.5, 10.5, 29.0], "elements": "O O O O O O Si O Si Si Si O O O O O Si Si Si O O O O O O Si Si Si O O O Si O O O O Si O O O O Si O O O O Si Si O O Si Si O O Si O O O O O Si Si Si Si O O O Si O O O Si O O Hf O O Hf Hf Hf O O O Hf O O O O Hf O O O Hf O O Hf O O O O Hf O Hf O O Hf O O O O O O Hf Hf Hf O Hf Hf O O O Hf Hf O Hf O O O Hf O Hf O O O O O O O O Hf Hf O O Hf O O O O O Ce O O Ce Ge O Ge O O Ge O O O Ce O Ge O Ce O", "tags": "010001100100101110101101100111011110100001101111011100001100000110101010222211121121122122122121222111221222211122111111122211121211212121222211111111111111111111111111", "positions_angstrom": [[2.609, 7.785, 8.114], [5.824, 5.125, 11.95], [5.663, 5.964, 8.331], [4.306, 8.141, 6.166], [8.296, 1.01, 6.003], [8.592, 5.826, 11.751], [8.856, 4.292, 11.131], [8.242, 5.737, 7.326], [5.286, 4.387, 8.265], [2.036, 4.894, 11.591], [10.488, 8.053, 6.28], [6.395, 3.799, 7.256], [10.288, 8.18, 19.703], [2.153, 3.563, 5.546], [5.088, 3.765, 9.731], [1.536, 10.013, 8.714], [4.023, 7.226, 15.218], [8.825, 5.439, 5.84], [1.317, 8.404, 8.746], [3.838, 4.085, 7.603], [4.758, 0.962, 10.183], [4.344, 8.391, 11.139], [0.274, 1.742, 5.836], [7.5, 3.958, 10.318], [2.353, 2.876, 14.622], [6.728, 1.001, 6.333], [0.624, 3.317, 6.08], [5.028, 1.17, 11.807], [7.894, 7.056, 9.544], [0.034, 10.475, 10.736], [6.477, 1.127, 7.961], [5.71, 0.218, 9.092], [0.717, 4.7, 12.493], [6.604, 9.694, 10.027], [5.304, 6.073, 15.526], [6.797, 8.0, 7.35], [0.758, 3.635, 9.248], [1.538, 8.068, 5.762], [9.853, 0.628, 8.03], [2.889, 5.972, 6.091], [6.051, 10.086, 5.909], [3.225, 7.768, 12.19], [1.001, 2.055, 9.559], [4.785, 4.361, 5.186], [3.117, 3.856, 12.176], [1.885, 4.521, 9.994], [3.538, 2.979, 13.441], [0.441, 0.584, 9.258], [9.567, 6.902, 5.542], [9.904, 4.18, 9.928], [5.839, 9.039, 11.318], [8.271, 7.278, 11.093], [9.976, 4.324, 5.51], [4.895, 9.647, 8.231], [7.15, 6.618, 8.143], [6.222, 2.207, 5.349], [4.129, 7.546, 13.526], [1.081, 7.836, 10.211], [7.487, 4.775, 5.077], [0.604, 3.731, 7.634], [3.409, 4.463, 6.069], [5.507, 8.925, 6.912], [6.265, 3.812, 5.635], [6.056, 3.834, 11.018], [5.677, 10.275, 12.342], [0.049, 7.833, 7.932], [8.974, 3.29, 12.384], [2.859, 7.511, 6.531], [9.393, 8.272, 11.71], [9.984, 9.557, 5.931], [9.025, 1.383, 17.954], [9.77, 0.587, 6.424], [9.001, 4.182, 21.612], [2.008, 9.433, 21.618], [7.252, 10.847, 22.097], [3.752, 1.787, 23.626], [8.937, 4.674, 18.365], [2.074, 1.287, 19.254], [9.035, 2.951, 19.28], [5.503, 2.934, 23.2], [3.386, 10.612, 15.527], [1.711, 6.595, 18.25], [3.757, 9.478, 23.577], [6.395, 2.85, 15.126], [2.893, 5.94, 14.976], [2.005, 6.711, 21.809], [7.254, 7.038, 23.621], [0.334, 5.522, 20.066], [7.253, 5.597, 22.095], [2.004, 4.183, 21.614], [4.872, 3.592, 14.058], [5.506, 4.18, 21.613], [3.753, 10.846, 22.1], [9.854, 9.556, 17.402], [9.003, 9.431, 21.615], [5.468, 2.972, 18.486], [0.255, 7.037, 23.623], [5.502, 1.46, 21.811], [7.254, 1.788, 23.621], [-0.023, 4.958, 15.481], [2.019, 4.55, 19.24], [6.857, 3.378, 17.005], [9.002, 2.934, 23.196], [3.755, 4.229, 23.571], [5.488, 5.046, 18.281], [2.006, 8.182, 23.201], [2.004, 1.461, 21.81], [0.253, 1.789, 23.624], [3.755, 7.036, 23.622], [5.467, 0.556, 17.877], [7.928, 7.165, 15.245], [1.954, 9.716, 18.498], [0.254, 10.848, 22.099], [3.754, 5.597, 22.095], [9.261, 9.923, 19.287], [8.475, 2.22, 15.246], [5.425, 9.761, 19.416], [9.186, 6.455, 19.445], [7.283, 6.142, 20.032], [0.208, 11.002, 20.011], [6.043, 8.1, 18.459], [5.504, 8.183, 23.197], [2.004, 2.934, 23.199], [0.253, 9.479, 23.574], [5.329, 6.599, 19.538], [3.775, 10.917, 20.028], [7.096, 2.738, 19.61], [9.004, 1.458, 21.809], [1.958, 8.102, 19.609], [5.502, 9.431, 21.612], [5.259, 10.297, 15.969], [7.346, 10.323, 19.912], [5.504, 6.709, 21.806], [4.525, 2.72, 16.548], [7.251, 9.48, 23.571], [6.077, 0.998, 14.714], [7.254, 4.231, 23.573], [8.632, 7.259, 17.689], [0.251, 4.23, 23.57], [0.253, 5.598, 22.096], [9.004, 8.183, 23.2], [9.004, 6.71, 21.809], [1.986, 1.562, 17.25], [1.432, 6.23, 16.203], [8.008, 9.856, 15.846], [2.695, 6.367, 11.653], [3.418, 2.948, 19.142], [5.201, 8.427, 15.501], [7.429, 4.629, 14.66], [7.219, 5.576, 16.812], [2.128, 4.325, 17.137], [6.891, 7.874, 11.838], [1.577, 9.856, 16.212], [9.037, 0.82, 16.195], [0.71, 2.942, 19.404], [0.488, 8.914, 11.419], [3.756, 1.5, 12.744], [6.033, 2.44, 11.857], [8.98, 8.31, 16.222], [3.943, 8.184, 19.796], [0.084, 0.744, 15.348], [1.904, 8.784, 12.495], [6.432, 6.227, 13.648], [0.148, 7.861, 15.689], [2.795, 2.864, 16.372], [3.575, 5.618, 20.03], [10.186, 3.51, 14.119], [2.828, 7.958, 16.166]]}, "run_times": ["melt and quench of 2 cells with the learned potential PET-MAD, 64 runs (168 atoms): 2,917 to 5,629 s each on 4 vCPUs (AMD EPYC, Intel Xeon).", "r²SCAN relaxation, 128 runs (168 atoms): 474 to 12,619 s each on 16 vCPUs (AMD EPYC, Intel Xeon).", "HSE06 single point, 4 runs (168 atoms): 518 to 1,249 s each on 16 vCPUs (AMD EPYC, Intel Xeon)."]}